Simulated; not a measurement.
{"formula": "NaTiIO6", "space_group": "P-31c", "property": "effective masses", "method": {"name": "r²SCAN without spin–orbit coupling or phonons, as the bare bands' conductivity masses, averaged over each edge's carriers at 300 K", "program": "The DFT code and BoltzTraP2 26.3.1", "known_error": "We have no test on bands as narrow as its holes', whose masses depend strongly on the functional, and whose real carriers often hop as small polarons, while in our tests the electrons' masses of 12 semiconductors were 8% off HSE06's."}, "notes": ["A carrier's mass is the harmonic mean over directions.", "The distance to the next band is the least at one k-point, among the states within 0.1 eV of the edge.", "Coordinates of k are in the reciprocal axes of the conventional cell.", "The remaining notes are on the crystal's structure and ground state.", "The gap in r²SCAN is typically 20 to 30% too narrow, by our tests."], "structure": {"cell": {"a": 5.141, "c": 10.165}, "sites": [["Na", "2b", 0, 0, 0], ["Ti", "2c", "1/3", "2/3", 0.25], ["I", "2d", "2/3", "1/3", 0.25], ["O", "12i", 0.0127, 0.3846, 0.646]], "relaxed_in": "r²SCAN", "starting_structure": "a calculated one from the Alexandria database"}, "values": {"electron_mass_mₑ": 1.1, "electron_masses_by_direction_mₑ": {"in the ab plane": 0.77, "along c": 9.9}, "electron_density_of_states_mass_mₑ": 1.6, "effective_density_of_conduction_states_at_300_K_per_cm3": 5.2e+19, "conduction_bottom_at": "Γ", "distance_to_the_next_conduction_band_eV": 0.0, "hole_mass_mₑ": 6.1, "hole_masses_by_direction_mₑ": {"in the ab plane": 4.5, "along c": 23}, "hole_density_of_states_mass_mₑ": 17, "effective_density_of_valence_states_at_300_K_per_cm3": 1.8e+21, "valence_top_at": "near k = (0.44, 0, 0)", "distance_to_the_next_valence_band_eV": 0.0}, "ground_state": {"method": "r²SCAN", "program": "dft", "energy_above_hull_meV_per_atom": 23, "magnetic_order": "none"}, "run_times": {"this_property": ["r²SCAN single point with band energies (18 atoms, 48 k-points, bands at 35 k-points): 19 s on 4 vCPUs (Intel Xeon).", "r²SCAN single point with band energies, 4 runs (18 atoms, 48 k-points): from 8 s (bands at 71 k-points) to 36 s (bands at 320 k-points) on 16 vCPUs (Intel Xeon), summing to 99 s.", "BoltzTraP2, band interpolation and Boltzmann transport (18 atoms, 7 bands, 282 irreducible k-points): 6 s on 4 vCPUs (Intel Xeon).", "Together these used 28 vCPU-minutes."]}}